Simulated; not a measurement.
{"material": "amorphous SiO₂/largely crystalline HfO₂ with an oxide layer of P, at 10.9×10¹⁴ cations/cm²", "family": "thinner and thicker dipole layers between amorphous silica and largely crystalline hafnia", "design": {"dopant": "P", "codopant": null, "share": 50, "cations": 12}, "added_cations_1e14_per_cm2": {"P": 10.88}, "method": "Learned potentials made this structure. NEP89 quenched the two films, and PET-MAD relaxed them, and then, with every mass set to 25 u, melted the middle of the stack at 5000 K, held it at 3200 K for 4.5 ps, cooled it to 1400 K in 9 ps and then to 100 K, and relaxed it. r²SCAN at 500 eV (PAW, Γ point, dipole correction) then relaxed it for up to 12 steps, towards 0.12 eV/Å. Atoms tagged 0 stayed where the potentials put them, and those tagged 2 moved as one body. The undoped stacks' and crystalline oxides' values were calculated beforehand in the DFT code, with the same PAW files. A threshold shift is the vacuum step of a blank, which is the same stack with a layer of HfO₂, less this stack's. In trials with P alone, at eight cations a cell, no chain of bonds joined the silica to the hafnia in 3 of 16 cells. The shift of such a cell is that of two separate faces with the oxide between them, and not of a bonded gate stack. The blank's layer has as many cations as this one. What HSE06 adds to the blank is taken from a blank with eight. No cell was tested for whether bonds still join the silica to the hafnia.", "check_against_measurements": "At this dose the method failed its check. With La, Al and Y, mean shifts from the blank were 0.37 V off, where predicting no shift gives 0.29, though the three came out in the measured order. From the stack with no layer, which wasn't the check's zero, they were 0.20 V off. The measured values were interpolated or scaled from other doses, and the other elements and quantities are unchecked at this one. No measured shift was compared for P.", "limits": "There is no silicon channel, gate metal or fixed charge, and the layer was put at the interface by hand. The potentials have no explicit long-range electrostatics. PET-MAD's energies favour large dipoles more than r²SCAN's do, so it probably exaggerates differences between layers. The slab's free faces can set its gap. The melt's height is fixed by an assumed volume for each oxide, which the added thickness mostly repeats.", "note": "This is one small glass. Its step scatters from glass to glass by 0.6 to 1.2 V, depending on the layer, so only the mean of many is a prediction. A state's shares are as the DFT code divides it among the atoms, and another division would give other shares.", "zero_of_the_shifts": "The blank only adds HfO₂ to HfO₂, which should shift nothing, yet its vacuum step lies 0.41 ± 0.05 V from that of the stack with no layer, for an unknown cause. So the zero of these shifts is unsure by about that much, and those from the blank were mostly more negative than the measured ones.", "threshold_shift_of_all_cells_V": {"mean": -1.039, "standard_error": 0.156, "cells": 119, "mean_from_the_stack_with_no_layer": -0.634}, "left_out_of_the_mean_because": "the gap was under 0.2 eV", "r2SCAN": {"vacuum_step_hafnia_less_silica_eV": -1.299, "slab_gap_eV": 0.007, "highest_filled_state_shares": {"O": 0.96, "Si": 0.04, "Hf": 0.0, "P": 0.0}, "lowest_empty_state_shares": {"O": 0.96, "Si": 0.0, "Hf": 0.02, "P": 0.02}, "threshold_shift_V": -0.575, "largest_force_left_eV_per_angstrom": 0.295, "dopants": {"P": {"effective_coordination_number": 3.78, "oxygen_bond_angstrom": 1.544, "share_of_its_oxygens_on_Si": 0.12, "share_of_its_oxygens_on_Hf": 0.6}}, "Si_O_Si_bridges": 45, "oxygens_on_one_Si": 6, "O_O_bonds": 0}, "structure_from_the_learned_potentials": {"cell_angstrom": [10.5, 10.5, 32.0], "elements": "O O O O Si O O Si O Si O Si O O O O O Si Si O O Si Si Si O Si O O O Si O O O Si Si O O O Si O Si O O Si O Si O O Si O O O O O Si O O O O O O Si O Si Si O O O Si O O Si O O Hf O O O O O Hf O Hf Hf O O O Hf Hf O Hf Hf O O Hf Hf O O O O O O O O O Hf O O Hf Hf O O O O O O O Hf O O O Hf Hf Hf O Hf Hf O O O Hf O O O Hf O O O Hf O Hf O Hf O P O P O O O O O O O P O O O P O O P O O O O O P O O O O P O P P P P O O O P O O O O", "tags": "111010101100111010101010011111110101000001110000000000011001110011110001112212122212112122222111111122121221212212112121112111222212211221112122111111111111111111111111111111111111111111", "positions_angstrom": [[2.967, 8.408, 9.543], [7.714, 8.019, 9.903], [9.826, 1.796, 12.06], [5.884, 2.443, 5.497], [0.794, 1.508, 11.482], [0.564, 1.267, 5.412], [7.14, 1.773, 11.996], [8.22, 1.629, 8.297], [8.929, 5.946, 9.037], [3.695, 5.451, 10.494], [4.979, 0.571, 7.263], [3.121, 4.092, 7.68], [7.312, 7.971, 12.75], [0.53, 9.176, 9.749], [0.951, 6.665, 9.401], [8.508, 2.124, 5.258], [9.304, 9.145, 11.674], [9.2, 8.319, 5.874], [1.473, 8.117, 8.97], [8.0, 7.351, 5.268], [5.725, 0.753, 9.968], [5.835, 0.018, 8.516], [8.32, 7.888, 11.424], [1.862, 1.843, 8.774], [3.276, 1.653, 5.628], [4.382, 7.806, 9.046], [8.442, 2.084, 9.813], [3.124, 4.971, 9.064], [0.023, 4.468, 10.096], [10.479, 5.481, 8.757], [8.589, 3.978, 11.773], [0.267, 5.131, 7.274], [7.012, 6.582, 7.546], [9.728, 5.045, 11.388], [3.934, 6.487, 6.167], [3.851, 10.252, 14.119], [9.583, 1.3, 7.494], [5.411, 6.386, 5.473], [4.66, 1.943, 6.447], [0.157, 7.94, 5.225], [6.974, 6.236, 5.944], [1.13, 10.481, 11.942], [3.184, 2.017, 9.728], [8.487, 2.407, 11.392], [1.915, 0.639, 7.683], [9.534, 1.0, 5.891], [1.792, 3.168, 7.812], [2.84, 7.321, 5.308], [8.152, 7.243, 8.506], [7.395, 0.229, 8.109], [2.162, 9.77, 5.422], [4.149, 7.168, 7.609], [7.429, 4.682, 5.626], [3.195, 5.057, 6.392], [1.643, 8.293, 5.805], [4.46, 1.7, 12.006], [4.761, 6.626, 10.136], [9.048, 9.944, 5.623], [7.467, 2.858, 7.539], [9.013, 6.471, 11.537], [4.142, 4.073, 11.201], [5.81, 0.986, 11.563], [4.41, 3.12, 7.536], [1.981, 0.748, 6.037], [3.42, 2.617, 11.229], [0.694, 1.585, 9.856], [5.459, 8.982, 8.834], [1.964, 2.529, 11.964], [7.337, 3.072, 5.931], [9.196, 7.953, 7.477], [1.437, 8.235, 7.402], [0.385, 9.191, 11.352], [5.589, 0.652, 22.391], [3.204, 5.626, 21.917], [2.328, 0.524, 26.347], [0.576, 6.923, 26.771], [8.146, 6.023, 22.743], [2.332, 9.771, 24.763], [9.834, 1.192, 19.89], [5.829, 9.778, 24.759], [9.328, 0.525, 26.345], [5.829, 7.251, 24.96], [9.453, 9.591, 22.521], [5.828, 0.528, 26.343], [7.495, 3.509, 23.116], [9.274, 3.246, 21.075], [5.828, 2.001, 24.953], [2.339, 3.893, 22.561], [7.58, 8.365, 25.243], [7.579, 4.483, 26.716], [5.828, 5.778, 26.348], [0.58, 3.11, 25.245], [4.08, 4.482, 26.72], [0.467, 8.417, 23.197], [6.209, 6.078, 19.736], [5.71, 2.411, 21.592], [7.636, 8.763, 23.126], [5.817, 7.063, 21.601], [2.897, 10.411, 21.047], [2.056, 0.998, 18.457], [0.579, 4.48, 26.716], [9.329, 7.246, 24.95], [0.505, 3.332, 23.237], [7.582, 6.925, 26.77], [9.445, 8.716, 20.591], [7.58, 3.115, 25.242], [2.329, 7.244, 24.957], [6.613, 9.527, 20.481], [4.077, 8.363, 25.247], [9.342, 4.444, 22.64], [7.579, 9.733, 26.718], [0.577, 9.73, 26.714], [6.078, 4.524, 21.118], [2.329, 1.994, 24.955], [4.185, 3.205, 23.049], [1.959, 2.843, 20.982], [4.077, 6.923, 26.775], [6.31, 5.485, 22.812], [9.33, 1.997, 24.955], [8.163, 6.648, 19.968], [3.027, 5.812, 16.915], [1.589, 6.824, 17.964], [4.078, 3.114, 25.245], [4.236, 1.653, 18.278], [4.067, 8.606, 23.147], [1.424, 1.1, 20.412], [2.328, 5.774, 26.348], [5.828, 4.529, 24.761], [4.078, 1.674, 26.771], [4.08, 9.732, 26.72], [1.489, 10.292, 16.885], [7.578, 1.675, 26.768], [9.326, 9.774, 24.76], [0.504, 6.639, 16.248], [5.845, 9.232, 22.385], [9.33, 4.523, 24.759], [0.579, 1.672, 26.774], [0.666, 0.177, 22.128], [2.232, 9.314, 22.509], [4.497, 2.18, 20.125], [9.328, 5.776, 26.342], [0.006, 6.85, 19.258], [0.58, 8.36, 25.242], [2.331, 4.522, 24.764], [3.38, 1.0, 15.102], [2.029, 7.752, 21.217], [4.792, 9.305, 13.349], [4.106, 8.239, 12.638], [7.594, 3.719, 16.078], [5.101, 10.302, 18.626], [1.173, 8.85, 15.311], [7.503, 10.1, 18.193], [4.543, 5.481, 18.817], [7.326, 1.942, 20.322], [1.503, 6.486, 12.533], [3.664, 0.394, 16.52], [9.896, 10.257, 17.244], [1.84, 0.91, 15.12], [8.602, 9.451, 17.261], [5.793, 10.124, 12.468], [2.167, 5.832, 19.669], [8.767, 1.806, 20.807], [8.669, 0.927, 22.089], [3.398, 3.482, 17.751], [2.709, 6.045, 11.705], [9.831, 7.499, 14.15], [2.0, 8.677, 17.898], [6.602, 3.86, 17.14], [8.884, 8.128, 18.084], [5.812, 8.726, 14.495], [7.01, 4.728, 18.358], [0.81, 5.512, 21.83], [7.136, 7.841, 14.329], [4.069, 2.235, 14.744], [6.252, 9.423, 19.012], [4.03, 4.845, 17.522], [0.552, 7.507, 14.986], [9.246, 7.603, 19.567], [6.067, 7.958, 18.648], [5.268, 4.704, 16.565], [1.059, 7.826, 11.947], [2.011, 6.24, 21.126], [1.773, 6.732, 14.028], [5.933, 2.536, 17.622], [8.057, 9.137, 15.905], [0.479, 5.338, 12.466]]}, "structure_after_r2SCAN": {"cell_angstrom": [10.5, 10.5, 32.0], "elements": "O O O O Si O O Si O Si O Si O O O O O Si Si O O Si Si Si O Si O O O Si O O O Si Si O O O Si O Si O O Si O Si O O Si O O O O O Si O O O O O O Si O Si Si O O O Si O O Si O O Hf O O O O O Hf O Hf Hf O O O Hf Hf O Hf Hf O O Hf Hf O O O O O O O O O Hf O O Hf Hf O O O O O O O Hf O O O Hf Hf Hf O Hf Hf O O O Hf O O O Hf O O O Hf O Hf O Hf O P O P O O O O O O O P O O O P O O P O O O O O P O O O O P O P P P P O O O P O O O O", "tags": "111010101100111010101010011111110101000001110000000000011001110011110001112212122212112122222111111122121221212212112121112111222212211221112122111111111111111111111111111111111111111111", "positions_angstrom": [[2.96, 8.259, 9.584], [7.755, 7.968, 9.935], [9.863, 1.662, 12.051], [5.884, 2.443, 5.497], [0.836, 1.411, 11.468], [0.564, 1.267, 5.412], [7.184, 1.557, 12.024], [8.22, 1.629, 8.297], [8.913, 5.897, 8.943], [3.818, 5.371, 10.451], [4.979, 0.571, 7.263], [3.121, 4.092, 7.68], [7.426, 7.901, 12.844], [0.506, 9.003, 9.74], [0.97, 6.494, 9.254], [8.508, 2.124, 5.258], [9.371, 9.025, 11.73], [9.2, 8.319, 5.874], [1.483, 7.989, 8.954], [8.0, 7.351, 5.268], [5.717, 0.818, 9.916], [5.835, 0.018, 8.516], [8.343, 7.798, 11.481], [1.862, 1.843, 8.774], [3.276, 1.653, 5.628], [4.412, 7.762, 9.06], [8.437, 2.053, 9.825], [3.156, 4.945, 9.052], [-0.089, 4.335, 10.068], [10.418, 5.336, 8.769], [8.581, 3.837, 11.859], [0.059, 4.803, 7.286], [7.012, 6.582, 7.546], [9.684, 4.912, 11.405], [3.934, 6.487, 6.167], [3.724, 9.994, 13.707], [9.583, 1.3, 7.494], [5.411, 6.386, 5.473], [4.66, 1.943, 6.447], [0.157, 7.94, 5.225], [6.974, 6.236, 5.944], [1.203, 10.372, 11.87], [3.196, 2.0, 9.705], [8.5, 2.269, 11.425], [1.915, 0.639, 7.683], [9.534, 1.0, 5.891], [1.792, 3.168, 7.812], [2.84, 7.321, 5.308], [8.152, 7.243, 8.506], [7.395, 0.229, 8.109], [2.162, 9.77, 5.422], [4.149, 7.168, 7.609], [7.429, 4.682, 5.626], [3.195, 5.057, 6.392], [1.643, 8.293, 5.805], [4.502, 1.63, 12.004], [4.872, 6.551, 10.082], [9.048, 9.944, 5.623], [7.467, 2.858, 7.539], [9.001, 6.35, 11.466], [4.236, 3.988, 11.161], [5.816, 0.872, 11.522], [4.41, 3.12, 7.536], [1.981, 0.748, 6.037], [3.466, 2.549, 11.22], [0.706, 1.544, 9.848], [5.442, 8.986, 8.864], [2.009, 2.438, 11.955], [7.337, 3.072, 5.931], [9.196, 7.953, 7.477], [1.437, 8.235, 7.402], [0.426, 9.071, 11.344], [5.847, -0.027, 22.003], [3.423, 4.956, 21.46], [2.66, -0.182, 25.96], [0.908, 6.216, 26.384], [8.481, 5.33, 22.335], [2.663, 9.065, 24.375], [10.09, 0.458, 19.539], [6.161, 9.072, 24.372], [9.659, -0.181, 25.958], [6.16, 6.545, 24.573], [9.75, 8.912, 22.192], [6.16, -0.178, 25.956], [7.784, 2.827, 22.702], [9.606, 2.536, 20.701], [6.16, 1.295, 24.566], [2.68, 3.235, 22.218], [7.911, 7.659, 24.856], [7.911, 3.776, 26.329], [6.16, 5.071, 25.96], [0.912, 2.404, 24.858], [4.411, 3.776, 26.332], [0.772, 7.71, 22.791], [6.37, 5.465, 19.434], [6.019, 1.757, 21.24], [7.943, 8.065, 22.735], [6.085, 6.38, 21.276], [3.119, 9.711, 20.618], [2.192, 0.519, 18.168], [0.91, 3.774, 26.329], [9.661, 6.54, 24.563], [0.844, 2.635, 22.849], [7.913, 6.219, 26.382], [9.555, 8.168, 20.185], [7.911, 2.408, 24.855], [2.66, 6.537, 24.569], [6.694, 8.882, 20.066], [4.409, 7.657, 24.859], [9.703, 3.762, 22.258], [7.911, 9.026, 26.33], [0.909, 9.024, 26.326], [6.351, 3.878, 20.738], [2.66, 1.287, 24.568], [4.526, 2.547, 22.66], [2.316, 2.172, 20.649], [4.408, 6.217, 26.388], [6.669, 4.775, 22.477], [9.661, 1.29, 24.568], [8.3, 6.088, 19.504], [3.204, 5.294, 16.606], [1.825, 6.368, 17.702], [4.41, 2.408, 24.857], [4.265, 1.047, 17.942], [4.357, 7.922, 22.749], [1.649, 0.462, 20.144], [2.66, 5.068, 25.961], [6.16, 3.823, 24.374], [4.41, 0.967, 26.384], [4.412, 9.026, 26.333], [1.493, 9.853, 16.612], [7.909, 0.969, 26.381], [9.658, 9.068, 24.372], [0.666, 6.179, 16.087], [6.14, 8.531, 22.033], [9.661, 3.817, 24.371], [0.91, 0.966, 26.387], [0.956, -0.473, 21.857], [2.528, 8.606, 22.113], [4.817, 1.55, 19.739], [9.66, 5.07, 25.955], [0.153, 6.358, 18.852], [0.911, 7.654, 24.855], [2.662, 3.816, 24.376], [3.358, 0.592, 14.865], [2.265, 7.065, 20.765], [4.863, 9.05, 13.202], [4.354, 7.801, 12.647], [7.662, 3.088, 15.724], [5.088, 9.657, 18.27], [1.102, 8.467, 15.117], [7.453, 9.508, 17.742], [4.692, 4.881, 18.533], [7.622, 1.277, 19.957], [1.557, 6.316, 12.416], [3.673, -0.202, 16.184], [9.846, 9.825, 16.876], [1.819, 0.596, 14.925], [8.628, 8.939, 16.894], [5.713, 9.883, 12.175], [2.228, 5.092, 19.275], [9.052, 1.111, 20.458], [8.935, 0.25, 21.745], [3.51, 2.926, 17.463], [2.743, 5.931, 11.564], [9.862, 6.943, 14.066], [2.048, 8.267, 17.656], [6.665, 3.24, 16.812], [8.971, 7.616, 17.664], [5.874, 8.856, 14.442], [7.174, 4.055, 18.005], [1.005, 4.869, 21.489], [7.065, 7.692, 14.399], [4.111, 1.836, 14.702], [6.25, 8.787, 18.623], [4.144, 4.282, 17.234], [0.604, 7.059, 14.84], [9.375, 7.069, 19.156], [6.111, 7.322, 18.253], [5.388, 4.108, 16.27], [1.108, 7.691, 11.922], [2.189, 5.548, 20.725], [1.884, 6.445, 13.913], [6.043, 1.9, 17.251], [8.131, 8.661, 15.461], [0.531, 5.179, 12.338]]}, "run_times": ["melt and quench of 2 cells with the learned potential PET-MAD, 64 runs (186 atoms): 3,452 to 8,199 s each on 4 vCPUs (AMD EPYC, Intel Xeon).", "r²SCAN relaxation, 126 runs (186 atoms): 158 to 898 s each on 16 vCPUs (AMD EPYC, Intel Xeon).", "HSE06 single point, 4 runs (186 atoms): 742 to 1,096 s each on 16 vCPUs (AMD EPYC)."]}